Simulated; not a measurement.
{"formula": "Ca2CoAuN", "space_group": "P4/mmm", "property": "Mössbauer parameters", "of": {"nucleus": "197Au"}, "method": {"name": "r²SCAN", "program": "dft", "known_error": "Those of linear gold(I) were 11 to 38% too small, and those of square-planar gold(III) up to 1.9 mm/s off, most of all where the measured one is near zero. These runs use the DFT code's usual PAW data, as the ground state did."}, "notes": ["The hyperfine field rests on the calculated magnetic order, leaves out its orbital and dipolar parts, which can be as large, and isn't given as a value. It has hardly been tested at this nucleus, and may be several times off.", "Spin–orbit coupling is left out, which can move the gradients at and beside Au. In our tests it moved some heavy elements' by next to nothing, and Bi's in Bi₂Se₃ by over half.", "The gradients are those of the magnetic state, whose order, uneven filling of the orbitals or slight distortion can give a site a gradient or an asymmetry that the structure's symmetry forbids.", "The line was fitted to shifts from −1.47 to +2.45 mm/s, so one outside that range may be further off.", "The remaining notes are on the crystal's structure and ground state.", "r²SCAN can give a metal moments that are too large, or that the real one lacks, and can choose the wrong order."], "values": {"sites": {"Au": {"isomer_shift_mm_per_s": null, "quadrupole_splitting_mm_per_s": -0.72, "Vzz_1e21_V_per_m2": -6.82, "asymmetry": 0, "Vzz_axis": "along c", "contact_hyperfine_field_T": null}}}, "structure": {"cell": {"a": 5.029, "c": 3.548}, "sites": [["Ca", "2e", 0, 0.5, 0.5], ["Co", "1a", 0, 0, 0], ["Au", "1c", 0.5, 0.5, 0], ["N", "1b", 0, 0, 0.5]], "relaxed_in": "r²SCAN", "starting_structure": "a calculated one from the Open Quantum Materials Database"}, "ground_state": {"method": "r²SCAN", "program": "dft", "energy_above_hull_meV_per_atom": 28, "magnetic_order": "antiferromagnetic"}, "notes_on_the_results": {"notes": ["The parameters are for atoms at rest. Velocities are for the γ ray of 77.3 keV. The splitting has the sign of eQVzz, for the ground level's tabulated quadrupole moment Q of +547 mb (Stone, IAEA, INDC(NDS)-0833, 2021).", "At Au the isomer shift comes out as +7.17 mm/s.", "At Au, a coarser mesh of k-points changes the quadrupole splitting by 0.06 mm/s.", "At Au the calculation gives a contact hyperfine field of size 6.2 T.", "By Löwdin's projections in the DFT code, Au's d orbitals hold 9.71 electrons, and dxy + dx²−y² − (dxz + dyz)/2 − dz² is +0.01, with z along the axis of Vzz. These counts move charge from anions to cations, so they compare only between sites with like neighbours, and to about 0.03 electron. A positive imbalance makes Vzz more positive, but uneven p orbitals, which aren't counted, often outweigh it.", "The isomer shift is against a source in Pt, from the density at the nucleus by a straight line that is fitted to the measured shifts of 12 sites. It misses those by nearly a fifth of their range, so the shift isn't given as a value."]}, "run_times": {"this_property": ["r²SCAN single point with electric field gradients (10 atoms, 2,048 k-points, spin-polarised): 20 s on 16 vCPUs (AMD EPYC).", "r²SCAN single point with electric field gradients on a coarser k-mesh as a check (10 atoms, 972 k-points, spin-polarised): 73 s on 4 vCPUs (Intel Xeon).", "r²SCAN single point (10 atoms, 512 k-points, spin-polarised): 19 s on 16 vCPUs (AMD EPYC).", "Together these used 15 vCPU-minutes."]}}